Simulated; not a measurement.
{"formula": "PrRhIn", "space_group": "P-62m", "property": "Bader charges", "method": {"name": "r²SCAN, with Bader's analysis of the density", "program": "our DFT code", "known_error": "In our tests on ten compounds of lanthanides with 4f in the core, our DFT code's charge on the lanthanide was 0.03 to 0.08 e higher than VASP's, and no other element's differed by more."}, "notes": ["Sites are numbered by element in the order of the structure's list, and are given only where an element's atoms differ by 0.05 e or more.", "A Bader charge is not an oxidation state: in a salt it's usually smaller, and in an alloy it also counts how the atoms share the space.", "Our own script averages the atoms' charges, and gives any maximum of the density on a bond between two like atoms of a non-metal or metalloid to those atoms.", "Electrons between the atoms, as in an electride, count as an atom's unless the density has a maximum there.", "The remaining notes are on the crystal's structure and ground state.", "A real form can lie above another if it is made at high pressure or temperature. DFT can also misrank two forms, as r²SCAN puts rutile above anatase, and hcp Co above bcc.", "Pr is calculated as trivalent, with its 4f electrons held in the core, so their moment and levels are left out. Its PAW file is pslibrary's, regenerated with an added f projector that was set by agreement with VASP."], "caution": "The crystal's structure or ground state is in some doubt; see the notes after the results.", "values": {"mean_charges_e": {"Pr": 1.43, "Rh": -1.37, "In": -0.07}, "charges_of_unlike_sites_e": {"Rh1": -1.24, "Rh2": -1.43}, "mean_basin_volumes_Å3": {"Pr": 20.8, "Rh": 24.9, "In": 22.5}}, "structure": {"cell": {"a": 7.628, "c": 4.064}, "sites": [["Pr", "3f", 0.4117, 0, 0], ["Rh", "1a", 0, 0, 0], ["Rh", "2d", "1/3", "2/3", 0.5], ["In", "3g", 0.7517, 0, 0.5]], "relaxed_in": "r²SCAN", "starting_structure": "a calculated one from the Materials Project"}, "ground_state": {"method": "r²SCAN", "program": "our DFT code", "energy_above_hull_meV_per_atom": 7, "magnetic_order_without_4f_moments": "none"}, "notes_on_the_results": {"notes": ["The remaining notes are on the crystal's structure and ground state.", "The crystal lies 7 meV per atom above another structure of this formula, one built by analogy with a form of PrRhAl, in space group Pnma."]}, "run_times": {"this_property": ["Our DFT code, r²SCAN single point with Bader charges (9 atoms, 588 k-points): 35 s on 4 vCPUs (AMD EPYC)."]}}